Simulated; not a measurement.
{"reaction": "SeMe(iPr) → SeMe + iPr", "what": "Loss of iPr from isopropyl(methyl)selenium as a radical, in the gas", "ligands": {"Me": "methyl", "iPr": "isopropyl"}, "about": "Each species is calculated as one uncharged molecule in vacuum, in its lowest form found, whatever its form in a real solid, liquid or vapour. Molecules are chosen to fill series, and some have never been made.", "series": ["Loss of iPr from MMe(iPr) as a radical, in the gas", "Loss of X from SeMeX as a radical, in the gas", "Loss of iPr from Se(iPr)Z as a radical, in the gas"], "method": {"program": "The DFT code, in Gaussian basis sets, with all electrons and scalar relativity (X2C).", "structures": "Shapes, conformers and spins were searched with the learned potential OrbMol-v2. The lowest few of each spin were then relaxed in PBE0-D3(BJ), which also gave the harmonic vibrations. That used x2c-TZVPPall on C and H, and the energies' basis on other atoms.", "energies": "Single points on those structures, each with a search for lower electronic states, in x2c-TZVPPall (quadruple zeta from K on) with added diffuse functions, and with no counterpoise correction. Open shells are unrestricted, and so is a singlet where that lowers it. Each species has the spin that is lowest in ωB97M-V, which is the main method. ωB97M(2) is a double hybrid.", "CCSD(T)": "On restricted Hartree–Fock orbitals, in x2c-TZVPPall, plus MP2's change on going to x2c-QZVPPall with added diffuse functions. Hf to Hg instead have cc-pwCVTZ-PP and cc-pwCVQZ-PP, with core potentials. The valence is correlated, with any shells just under it, and the rest is frozen. It isn't extrapolated to a complete basis.", "thermal_terms": "An ideal gas at 1 bar, of rigid rotors with PBE0-D3(BJ)'s unscaled harmonic vibrations. The entropy of modes under about 100 cm⁻¹ is damped by Grimme's formula. Only one conformer counts, so entropies and free energies of floppy molecules are rough. All the methods share these terms, and the spin–orbit shift.", "charges_and_bond_orders": "Intrinsic charges and spin populations come from the DFT code's own form of intrinsic atomic orbitals, and bond orders are Wiberg–Mayer indices in similar orbitals.", "spin_orbit_coupling": "Only degenerate radicals' first-order lowering is counted, from their PBE0 orbitals, or for a free atom from the DFT code's built-in PBE atom."}, "check_against_measurements": "On 36 measured main-group bond enthalpies (nearly all to H, halogens or alkyls, and none of them to Ga or In), ωB97M-V is off by a mean of 10 kJ/mol (3.1%), and passes the marks that were set beforehand. Its changes between like molecules are 18% off, and 40 of the 40 clear ones have the right sign. The other methods' mean errors are PBE0-D3(BJ) 4.7% on 39, r²SCAN-D4 5.4% on 39, ωB97M(2) 3.3%, CCSD(T) 3.3% on 38. Cases that the two ωB97M functionals were probably fitted to don't count for those.", "check_of_the_search": "Of 139 random reactions that were searched again, with 2.5 times the effort and other random starts, 0 of 263 species and 2 of 32 saddles came out over 4 kJ/mol lower. The largest fall in a barrier was 41 kJ/mol (13%). The reaction enthalpies moved by a mean of 0.1 kJ/mol (0.04%). That leaves out 1 whose repeat hadn't ended.", "products_less_reactants": {"enthalpy_at_298_K_kJ_per_mol": {"ωB97M-V": 244.6, "PBE0-D3(BJ)": 240.6, "r²SCAN-D4": 226.6, "ωB97M(2)": 258.6, "CCSD(T)": 255.6}, "agreement": "The 5 values agree on its sign. They span 32 kJ/mol, or 13% of ωB97M-V's.", "its_parts_kJ_per_mol": {"ωB97M-V electronic energy": 272.0, "spin–orbit shift": -10.4, "PBE0-D3(BJ) zero-point energy": -21.2, "heating to 298 K": 4.2}, "PBE0-D3(BJ)_entropy_at_298_K_J_per_mol_K": 175, "ωB97M-V_Gibbs_energy_at_1_bar_kJ_per_mol": {"298 K": 192, "500 K": 156, "700 K": 121}, "D3(BJ)_dispersion's_part_of_PBE0's_value_kJ_per_mol": 12.5}, "the_broken_bond_in_PBE0-D3(BJ)": {"ligand": "iPr", "distances_Å": {"Se–C": 1.964}, "bond_order": 0.96, "relaxed_force_constant_N_per_m": 233, "ligand's_intrinsic_charge_e": -0.03, "ligand's_Bader_charge_e": -0.04, "electronic_energy_to_part_the_unrelaxed_fragments_kJ_per_mol": 296, "their_relaxation_afterwards_kJ_per_mol": {"the rest": 0, "the ligand": -28}}, "ceilings_on_the_rate": {"method": "A rough ceiling, as no path was searched: the equilibrium constant, times the rate at which the two products would rejoin if every collision of hard spheres 5 Å across did so, and at most kT/h. A barrier to rejoining, a change of spin or the need to line up makes the real rate lower, perhaps by powers of ten. It's the forward rate alone, in the high-pressure limit, so a small molecule at a reactor's pressure can be far slower, and a surface far faster. The rates aren't checked against measurements, and an error of 10 kJ/mol changes one 8-fold at 300 °C. The methods share their entropies, whose error can be tenfold too, and isn't in the spread.", "200 °C": {"log10_of_the_rate_per_s": {"ωB97M-V": -8.0, "PBE0-D3(BJ)": -7.5, "r²SCAN-D4": -6.0, "ωB97M(2)": -9.5, "CCSD(T)": -9.2}, "spread_across_methods_in_powers_of_ten": 3.5, "in_ωB97M-V": {"set_by": "the products' parting", "ΔH_kJ_per_mol": 244, "log10_of_the_prefactor_of_exp(−ΔH/RT)_per_s": 19.0}}, "300 °C": {"log10_of_the_rate_per_s": {"ωB97M-V": -3.3, "PBE0-D3(BJ)": -2.9, "r²SCAN-D4": -1.6, "ωB97M(2)": -4.5, "CCSD(T)": -4.3}, "spread_across_methods_in_powers_of_ten": 2.9, "in_ωB97M-V": {"set_by": "the products' parting", "ΔH_kJ_per_mol": 244, "log10_of_the_prefactor_of_exp(−ΔH/RT)_per_s": 19.0}}, "400 °C": {"log10_of_the_rate_per_s": {"ωB97M-V": 0.0, "PBE0-D3(BJ)": 0.3, "r²SCAN-D4": 1.4, "ωB97M(2)": -1.1, "CCSD(T)": -0.8}, "spread_across_methods_in_powers_of_ten": 2.5, "in_ωB97M-V": {"set_by": "the products' parting", "ΔH_kJ_per_mol": 243, "log10_of_the_prefactor_of_exp(−ΔH/RT)_per_s": 18.9}}}, "species": [{"species": "SeMe(iPr)", "name": "isopropyl(methyl)selenium", "formula": "C4H10Se", "spin": "singlet", "starts_relaxed": {"by the learned potential": 24, "by DFT, until clearly higher": 2}, "in_PBE0-D3(BJ)": {"bonds_to_the_centre": [{"ligand": "Me", "count": 1, "distances_Å": {"Se–C": 1.94}, "bond_order": 1.02, "relaxed_force_constant_N_per_m": 265, "ligand's_intrinsic_charge_e": -0.08}, {"ligand": "iPr", "count": 1, "distances_Å": {"Se–C": 1.964}, "bond_order": 0.96, "relaxed_force_constant_N_per_m": 233, "ligand's_intrinsic_charge_e": -0.03}], "angles_degrees": {"C–Se–C": [98]}, "centre's_charge_e": {"intrinsic": 0.11, "Bader": 0.14}, "dipole_moment_D": 1.58, "highest_filled_level_eV": -5.96, "orbital_gap_eV": 5.75, "zero_point_energy_kJ_per_mol": 344.6, "entropy_at_298_K_J_per_mol_K": 365, "strongest_harmonic_infrared_bands_[cm⁻¹,km/mol]": [[1245, 32], [3038, 56], [3065, 26], [3111, 40], [3132, 37]], "atoms_Å": "Se 0.000 0.000 0.000; C -1.691 -0.904 0.295; H -1.524 -1.859 0.791; H -2.277 -0.260 0.949; H -2.228 -1.048 -0.639; C 0.251 -1.746 -2.298; C 0.923 -1.430 -0.979; C 2.362 -0.989 -1.161; H 0.782 -2.557 -2.806; H 0.257 -0.872 -2.952; H -0.784 -2.063 -2.165; H 0.887 -2.302 -0.321; H 2.417 -0.081 -1.767; H 2.847 -0.791 -0.205; H 2.931 -1.766 -1.678"}}, {"species": "SeMe", "name": "methylselenium", "formula": "CH3Se", "spin": "doublet", "⟨S²⟩_in_ωB97M-V": 0.753, "starts_relaxed": {"by the learned potential": 16, "by DFT, until clearly higher": 3}, "in_PBE0-D3(BJ)": {"bonds_to_the_centre": [{"ligand": "Me", "count": 1, "distances_Å": {"Se–C": 1.932}, "bond_order": 1.06, "relaxed_force_constant_N_per_m": 264, "ligand's_intrinsic_charge_e": -0.04}], "centre's_charge_e": {"intrinsic": 0.04, "Bader": 0.06}, "centre's_intrinsic_spin_population": 0.99, "dipole_moment_D": 1.49, "highest_filled_level_eV": -6.3, "orbital_gap_eV": 2.54, "zero_point_energy_kJ_per_mol": 92.3, "entropy_at_298_K_J_per_mol_K": 254, "strongest_harmonic_infrared_bands_[cm⁻¹,km/mol]": [[520, 29], [1366, 6], [1459, 12], [3056, 5], [3144, 7]], "atoms_Å": "Se 0.000 0.000 0.000; C -0.362 -0.458 -1.841; H -1.317 -0.046 -2.160; H 0.434 0.002 -2.432; H -0.327 -1.535 -1.984"}}, {"species": "iPr", "name": "isopropyl radical", "formula": "C3H7", "smiles": "C[CH]C", "spin": "doublet", "⟨S²⟩_in_ωB97M-V": 0.754}], "run_times": ["search over shapes, conformers and spins, with the learned potential OrbMol-v2, 3 runs (5 to 15 atoms): 12 to 48 s each on 4 vCPUs (AMD EPYC, Intel Xeon).", "PBE0-D3(BJ) relaxations and vibrations, in the DFT code, 3 runs (5 to 15 atoms): 15 to 141 s each on 4 vCPUs (AMD EPYC).", "single points in four functionals, with PBE0's charges and bond orders, in the DFT code, 3 runs (5 to 15 atoms): 28 to 74 s each on 4 vCPUs (AMD EPYC).", "CCSD(T) in a triple-zeta basis, and MP2 in a quadruple-zeta one, in the DFT code (15 atoms): 77 s on 16 vCPUs (AMD EPYC).", "CCSD(T) in a triple-zeta basis, and MP2 in a quadruple-zeta one, in the DFT code (5 atoms): 53 s on 4 vCPUs (AMD EPYC).", "CCSD(T) in a triple-zeta basis, and MP2 in a quadruple-zeta one, in the DFT code (10 atoms): 24 s on 8 vCPUs (AMD EPYC).", "PBE0-D3(BJ) single points of the two unrelaxed fragments, in the DFT code (5 atoms): 9 s on 4 vCPUs (AMD EPYC)."]}